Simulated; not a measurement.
{"formula": "LaCuTeS", "space_group": "P2_1/c", "property": "dielectric response", "method": {"name": "r²SCAN perturbation theory, at 0 K", "program": "dft", "known_error": "In our tests against measurements, in r²SCAN, electronic permittivities over 5, in transition metals' compounds, were typically 16% too high (12 crystals), and static ones from 20 to 40 were 16% off (20, mostly measured at room temperature)."}, "notes": ["In our tests on crystals that have gaps under 1.5 eV and no Pb or Bi, the electronic permittivity was up to 40% off.", "Our six compounds of Cu had electronic permittivities 15 to 38% too high.", "The indices and the reflectance, at normal incidence, hold well below the gap and above the vibrations, and the polarisability is by Clausius and Mossotti's relation. A single permittivity is a mean over directions, and the single index and the reflectance follow from the mean electronic permittivity. The principal indices are listed lowest first, and the birefringence is their spread.", "Tensors have x along a and y in the plane of a and b, and a Born tensor is that of the atom at its site's listed position, with a row for each direction of the field.", "The listed frequencies are harmonic, at Γ and transverse, with each degenerate set given once. Stability away from Γ wasn't calculated.", "The values leave out spin–orbit coupling.", "The remaining notes are on the crystal's structure and ground state.", "r²SCAN puts Cu's and Ag's filled d levels too high, so such a compound's gap is typically 0.6 to 1.1 eV too narrow, and can close.", "With spin–orbit coupling a gap in r²SCAN is usually too narrow, so it needn't be nearer the real one than the gap without."], "caution": "Some of these results are doubtful; see the notes after them.", "values": {"static_permittivity": 22.1, "electronic_permittivity": 10.7, "ionic_permittivity": 11.3, "refractive_index": 3.27, "principal_refractive_indices": [3.168, 3.266, 3.384], "birefringence": 0.215, "reflectance_below_the_gap": 0.283, "electronic_polarisability_Å3_per_formula_unit": 17.3, "static_permittivity_tensor": [[21.3, 0, 2.2], [0, 20.3, 0], [2.2, 0, 24.6]], "electronic_permittivity_tensor": [[10.2, 0, 0.5], [0, 10.7, 0], [0.5, 0, 11.3]], "born_charges_e": [{"site": "La", "mean": 4.59, "tensor": [[4.59, -0.15, -0.01], [-0.03, 4.81, 0.03], [0.22, 0.49, 4.36]]}, {"site": "Cu", "mean": 0.7, "tensor": [[0.36, 0.12, 0.1], [0.19, 0.81, 0.18], [0.1, 0.13, 0.94]]}, {"site": "Te", "mean": -2.42, "tensor": [[-2.52, 0.35, -0.29], [0.24, -2.25, 0.12], [-0.22, 0, -2.49]]}, {"site": "S", "mean": -2.87, "tensor": [[-2.43, 0.16, 0.2], [0.1, -3.37, 0.33], [-0.1, 0.26, -2.81]]}], "infrared_active_frequencies_cm-1": [60, 62, 75, 84, 86, 94, 95, 102, 114, 118, 129, 136, 150, 152, 156, 204, 211, 224, 269, 272, 275], "permittivity_that_each_adds": [2.86, 0.01, 0.02, 0.2, 0.3, 0.26, 1.05, 0.08, 0.23, 1.58, 0.75, 0.2, 0.05, 0.51, 0.03, 0.51, 1.36, 0.72, 0.09, 0.38, 0.14], "other_optical_frequencies_cm-1": [63, 65, 75, 83, 85, 90, 97, 99, 101, 109, 111, 120, 124, 132, 144, 148, 151, 154, 203, 233, 239, 260, 268, 279], "highest_polar_longitudinal_frequency_cm-1": 291}, "structure": {"cell": {"a": 6.514, "b": 7.792, "c": 7.512, "beta": 94.69}, "sites": [["La", "4e", 0.1428, 0.0292, 0.2765], ["Cu", "4e", 0.4289, 0.6541, 0.4564], ["Te", "4e", 0.3805, 0.1088, 0.7228], ["S", "4e", 0.0948, 0.7277, 0.4999]], "relaxed_in": "r²SCAN", "starting_structure": "a measured one from the Crystallography Open Database"}, "ground_state": {"method": "r²SCAN", "program": "dft", "energy_above_hull_meV_per_atom": 0, "magnetic_order": "none"}, "notes_on_the_results": {"notes": ["The k-mesh may be coarse for the vibrations. It wasn't refined further, since a small error in their forces would change the static permittivity by under 4%.", "The least direct gap is only 0.68 eV in r²SCAN, whose gaps are usually too narrow, so the electronic permittivity and the figures that grow with it may be too large. In our tests r²SCAN's ε∞ was 7% above measurement in GaAs, but 29% in Cu₂O, whose band edge has d states.", "Of the 11.3 that the ions add to the mean permittivity, 2.86 comes from the vibration at 60 cm⁻¹ (kinetic energy 48% La, 34% Te and 14% Cu), 1.58 from that at 118 cm⁻¹ (47% Te, 31% La and 20% Cu) and 1.36 from that at 211 cm⁻¹ (87% S and 12% La). The polar vibrations' mean frequency, weighted by what each adds and taken over inverse squares, is 93 cm⁻¹.", "The lowest optical vibration's kinetic energy is 48% La, 34% Te and 14% Cu, and the highest one's 94% S.", "The structure's symmetry forbids piezoelectricity."]}, "run_times": {"this_property": ["r²SCAN DFPT Γ-point phonons, permittivity and Born charges with their ground state (16 atoms, 112 k-points, further k-points of its own for the field's response): 10 min on 16 vCPUs (AMD EPYC)."]}}